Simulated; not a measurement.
{"formula": "MnMoSe4", "space_group": "P-6m2", "property": "orbital make-up of the electronic states", "method": {"name": "r²SCAN+rVV10, with Löwdin's projections of the states", "program": "our DFT code", "known_error": "In our tests on 61 crystals, our DFT code and VASP agreed within 0.05 eV on a centre and 1 point on a share nine times in ten, but another choice of orbitals often changes a share by 10 to 60% of itself, and typically moves a centre by 0.1 eV, or by 0.3 for an early metal's d and 0.7 for a metal's p."}, "notes": ["Our DFT code projects the states on free atoms' orbitals, made orthogonal by Löwdin's method, and our own script averages over energy, so counts and shares are approximate.", "A shell's centre is the mean energy of the middle 80% of its filled states, over all its element's atoms, and its marks are the means around their 10% and 90% points. Its count includes its share of the bonds, so a formally empty shell has one too.", "Energies are from the valence-band top, and states are counted down to −12 eV, or −17 for Mo 4d and Se 4p. A shell may have gaps between its marks, so its centre is a mean and needn't be a level. Weight in a distant band can pull a mark far out, and the centre too.", "The shares of the highest filled and the lowest empty state are means over any states that are degenerate with them. Those within 0.3 eV can differ, since a flatter band nearby can outweigh that state.", "The rest of the states lies in shells that aren't named, such as most elements' outer s, or in no orbital, as between the atoms. Most metals' empty p shells aren't projected on, so their neighbours' counts and shares take in part of that weight.", "These states are calculated without spin–orbit coupling, which would split Se 4p.", "The remaining notes are on the crystal's structure and ground state.", "Without a U, the gap in r²SCAN+rVV10 of a compound with moments on an open d shell can be several times too narrow.", "r²SCAN+rVV10 can choose the wrong magnetic order, or give one to a crystal that really has none."], "caution": "The crystal's structure or ground state is in some doubt; see the notes after the results.", "values": {"filled_shells": {"Mn 3d": {"electrons_per_atom": 5.5, "centre_eV": -3.04, "lower_mark_eV": -4.9, "upper_mark_eV": -1.3}, "Mo 4d": {"electrons_per_atom": 5.2, "centre_eV": -3.01, "lower_mark_eV": null, "upper_mark_eV": -0.9}, "Se 4p": {"electrons_per_atom": 4.3, "centre_eV": -3.47, "lower_mark_eV": -5.7, "upper_mark_eV": -1.3}}, "shares_within_0.3_eV_of_the_valence_band_top_percent": {"Se 4p": 53, "Mn 3d": 34, "Mo 4d": 9, "the rest": 4}, "shares_within_0.3_eV_of_the_conduction_band_bottom_percent": {"Se 4p": 56, "Mn 3d": 32, "Mo 4d": 6, "the rest": 5}, "shares_of_the_highest_filled_state_percent": {"Se 4p": 48, "Mn 3d": 48, "Mo 4d": 1, "the rest": 4}, "shares_of_the_lowest_empty_state_percent": {"Se 4p": 54, "Mn 3d": 32, "Mo 4d": 8, "the rest": 6}}, "structure": {"cell": {"a": 3.356, "c": 12.739}, "sites": [["Mn", "1a", 0, 0, 0], ["Mo", "1d", "1/3", "2/3", 0.5], ["Se", "2g", 0, 0, 0.3712], ["Se", "2h", "1/3", "2/3", 0.1184]], "relaxed_in": "r²SCAN+rVV10", "starting_structure": "a calculated one from the Open Quantum Materials Database"}, "ground_state": {"method": "r²SCAN+rVV10", "program": "our DFT code", "energy_above_hull_meV_per_atom": 75, "magnetic_order": "antiferromagnetic"}, "notes_on_the_results": {"notes": ["Part of Mo 4d lies far down, among the s bands, which pull its lower mark down to −7.4 eV, so that isn't given as a value.", "The remaining notes are on the crystal's structure and ground state.", "A non-collinear magnetic order, of which none was calculated, is likely to be lower.", "In its magnetic order, a distortion strains the crystal by up to 0.2% and shifts atoms by up to 0.04 Å, which is averaged out in the structure that is given."]}, "run_times": {"this_property": ["Our DFT code, r²SCAN+rVV10 single point with density of states (24 atoms, 5×5×5 k-mesh, 810-point k-mesh for the density of states, spin-polarised): 4.2 min on 16 vCPUs (AMD EPYC)."]}}